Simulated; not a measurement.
{"formula": "CaPdTe", "space_group": "P6_3/mmc", "property": "lattice thermal conductivity", "of": {"temperature_K": 600}, "method": {"name": "the phonons' Boltzmann equation with three-phonon, four-phonon and isotope scattering but none by electrons, and wave-like tunnelling between branches, on forces from r²SCAN", "program": "The DFT code, phono3py 4.13 and FourPhonon 1.3, with our own scripts for the force constants", "known_error": "In our tests near 300 K, some in PBEsol, crystals that were too anharmonic for this method or had imaginary modes came out at 0.3 to 4 times the measured value."}, "notes": ["The crystal is taken as perfectly ordered, and any mixing of its elements on one kind of site, as in a solid solution, would usually lower the conductivity, and greatly if their masses differ widely.", "In r²SCAN the crystal has no gap, or one of under 0.1 eV. Heat that electrons carry, which is most of a good metal's, is left out, and so is their scattering of phonons. In our test, InAs, InSb and black phosphorus, whose calculated gaps are under 0.1 eV, came within 13% of their measured conductivities. Cu, TiC and θ-TaN came within 15% of the lattice's part in published calculations that have that scattering, but W was 4 times as high. Al was about 2 to 3.5 times as high as published even without it. TiN, HfN, TaC and NbC, which were checked for their high values, were 4 to 9 times as high as published lattice parts.", "The supercells' electrons are smeared by 0.2 eV, which weakens any anomaly that comes from the Fermi surface.", "Wavevectors q are in the reciprocal axes of the conventional cell.", "The values leave out spin–orbit coupling."], "caution": "Some of these results are doubtful; see the notes after them.", "values": {"conductivity_W_per_m_K": null}, "structure": {"cell": {"a": 4.58, "c": 7.959}, "sites": [["Ca", "2a", 0, 0, 0], ["Pd", "2c", "1/3", "2/3", 0.25], ["Te", "2d", "1/3", "2/3", 0.75]], "relaxed_in": "r²SCAN", "starting_structure": "a calculated one, made by putting other elements into a structure from the Materials Project or the Crystallography Open Database and relaxing it with the learned potential PET-OMat"}, "ground_state": {"method": "r²SCAN", "program": "dft", "energy_above_hull_meV_per_atom": 79, "magnetic_order": "none"}, "notes_on_the_results": {"notes": ["The conductivity isn't settled, since in displacements as large as thermal motion's at 600 K the cubic forces are 36.8% of the harmonic ones, and we trust force constants of the lattice at rest only up to 30%. The fitted force constants give no imaginary phonon.", "Its phonons' widths are on average 13.4% of their frequencies, where we trust this perturbation theory only up to 8%. Without four-phonon scattering, whose calculated rates are unsure once they are so high, the mean width would be 8.7%. The solution itself came to 0.57 W/(m K), as a mean over directions. That and the figures below may be far off, and count as no values. In our tests, crystals that were too anharmonic mostly came out at 0.4 to 0.9 times their measured conductivities, but CuI at 4 times. The force constants were fitted to the forces in 92 randomly displaced supercells, without the long-range forces of Born charges, which need a gap.", "By direction, the solution came to 0.67 W/(m K) in the plane of a and b, and 0.36 along c.", "The heat capacity is 1.71 MJ/(m³ K). In displacements as large as classical thermal motion's, the cubic forces are 37% of the harmonic ones. The strongest bonds set that figure, which says little of a loosely held atom. Over all the modes, most of which carry little heat, the phonons' widths are on average 13.4% of their frequencies, and would be 8.7% without four-phonon scattering. Four-phonon collisions make 37% of the scattering of those that carry the heat.", "Half of the heat is carried by phonons below 40 cm⁻¹, and nine tenths below 123, in a spectrum that reaches 222. Half is carried by free paths of over 2.9 nm, in modes that hold 2.2% of the heat capacity. Half is carried by phonons that are faster than 1.7 km/s, and half by those that live longer than 1.5 ps. These medians follow whichever modes still carry the heat, so more scattering can raise them.", "By frequency, in steps of 20 cm⁻¹ from zero, the shares of the heat are 14, 37, 20, 11, 6, 3, 2 and 4%, with 4% above 160. By branch, counted from the lowest at each wavevector, the first 6 carry 23, 16, 5, 19, 5 and 5%, and the other 12 together 28%.", "These are the 8 modes with the largest shares of the heat on this mesh of 2,025 wavevectors, each with its number of equivalent wavevectors, its frequency, speed and lifetime, and their joint share: branch 4 at q = (1/15, 0, 0), ×6, 25 cm⁻¹, 4.4 km/s, 13 ps, 9.8%; branch 4 at q = (1/15, 0, 1/9), ×12, 28 cm⁻¹, 3.9 km/s, 3.9 ps, 3.8%; branch 1 at q = (1/15, 0, 1/9), ×12, 12 cm⁻¹, 1.6 km/s, 12 ps, 2.0%; branch 1 at q = (1/15, 0, 0), ×6, 9 cm⁻¹, 1.6 km/s, 21 ps, 2.0%; branch 2 at q = (1/15, 0, 0), ×6, 10 cm⁻¹, 1.7 km/s, 15 ps, 1.6%; branch 6 at q = (2/15, 1/15, 1/9), ×24, 63 cm⁻¹, 3.2 km/s, 1.4 ps, 1.4%; branch 2 at q = (1/15, 0, 1/9), ×12, 15 cm⁻¹, 1.9 km/s, 5.6 ps, 1.3%; branch 1 at q = (1/15, 1/15, 1/9), ×12, 19 cm⁻¹, 1.8 km/s, 6.6 ps, 1.1%. The modes nearest Γ also stand for the longer waves that the mesh misses, so their shares, and those of the lowest frequencies, depend on the mesh. The four-phonon rates are sampled at random, so the lifetime and share of a mode that is scattered mostly that way can be far off.", "It would be 58% higher without four-phonon scattering, the same with one isotope of each element, and 2% lower by relaxation times, which treat every collision as resisting the flow. Tunnelling between modes gives 27% of it, or 0.15 W/(m K), which is left out of the shares of the heat above. Our own correction for the longest sound waves, which phono3py's mesh samples poorly, gives 7% of the conductivity. In grains of 100 nm, whose walls scatter every phonon, it is 0.53 W/(m K), or 93% as much. That includes 0.15 W/(m K) of tunnelling, which was calculated again with the walls' scattering added to the modes' widths. Of the heat in those grains, tunnelling aside, half is carried below 42 cm⁻¹ and nine tenths below 134, and the lowest three branches carry 44%. With tunnelling, the conductivity within such a grain is 0.62 W/(m K) along a, 0.62 along b and 0.35 along c. Tunnelling isn't calculated again for the mean values without four-phonon scattering and with one isotope of each element, but is held at 0.15 W/(m K).", "By the fitted force constants, the lowest optical mode at Γ is 15 cm⁻¹, moving the atoms mostly along c, with 58% of its kinetic energy on Pd and 41% on Te; and the lowest mode of the waves that double the cell, at A, is 34 cm⁻¹, moving the atoms mostly perpendicular to c, with 46% of its kinetic energy on Te and 45% on Pd. Under 40 cm⁻¹ the fit can be off by tens of cm⁻¹, and can hide a weak instability. A mode can be low because its atoms are heavy, so these shares needn't show which atom is held most loosely.", "At 600 K its phonons are strongly damped. Heat then also shifts their frequencies, which is left out, and can change the value by a third or more.", "Its harmonic spectrum, by frozen waves, leaves it unsettled whether any mode is imaginary. The lowest came out at 3i cm⁻¹ at Γ.", "The remaining notes are on the crystal's structure and ground state.", "The ground state's bands, in r²SCAN, touch or overlap only slightly, and that functional can close a real gap."]}, "run_times": {"this_property": ["Drawing of randomly displaced supercells: 1 s on 4 vCPUs (AMD EPYC).", "r²SCAN single point, 92 runs: from 10 s (24 atoms, 3×3×3 k-mesh) to 48 s (30 atoms, 60 k-points) on 16 vCPUs (AMD EPYC), summing to 33 min.", "r²SCAN single point, 4 runs (18 atoms): from 28 s (3×3×3 k-mesh) to 32 s (36 k-points) on 4 vCPUs (AMD EPYC), summing to 2.0 min.", "phono3py and FourPhonon, phonon Boltzmann transport with three-phonon scattering and randomly sampled four-phonon processes, after a fit of force constants to given forces (6 atoms, 2,025 three-phonon q-points): 3.8 min on 16 vCPUs (AMD EPYC).", "Together these used 9.9 vCPU-hours."]}}